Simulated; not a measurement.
{"formula": "Ba2ZnNpO6", "space_group": "Fm-3m", "property": "effective masses", "method": {"name": "r²SCAN without spin–orbit coupling or phonons, as the bare bands' conductivity masses, averaged over each edge's carriers at 300 K", "program": "The DFT code and BoltzTraP2 26.3.1"}, "notes": ["The distance to the next band is the least at one k-point, among the states within 0.1 eV of the edge.", "The masses are averaged over magnetic domains.", "The moments are held in their order, which a real crystal may have lost at 300 K. Another order, even of nearly the same energy, can halve or double a heavy mass.", "Values are capped at 50 mₑ. A heavier mass is only rough, and the interpolation's noise can make it far too light.", "In reality an actinide's 5f bands are much changed by spin–orbit coupling and by correlation, which are left out, so the figures for any edge that is made of them are only a rough guide.", "The remaining notes are on the crystal's structure and ground state.", "A partly filled 5f shell has several states in r²SCAN, and a calculation can end in one that is up to 0.1 eV per atom above the lowest, with another gap and another ranking of the magnetic orders.", "The ground state's moments on neptunium are the spins alone, without the orbital moments that spin–orbit coupling brings. The real moments on neptunium, and their order, may be quite different, or they may vanish.", "r²SCAN puts the filled 5f levels of neptunium too high and the empty ones too low, so the real gap may be much wider than r²SCAN's, as it was by 1.5 to 2 eV in our tests of three dioxides.", "With spin–orbit coupling a gap in r²SCAN is usually too narrow, so it needn't be nearer the real one than the gap without.", "r²SCAN can choose the wrong magnetic order, or give one to a crystal that really has none."], "caution": "Some of these results are doubtful; see the notes after them.", "values": {"electron_mass_mₑ": 42, "electron_density_of_states_mass_mₑ": 30, "effective_density_of_conduction_states_at_300_K_per_cm3": 4.1e+21, "distance_to_the_next_conduction_band_of_its_spin_eV": 0.0, "hole_mass_mₑ": "over 50", "hole_density_of_states_mass_mₑ": 35, "effective_density_of_valence_states_at_300_K_per_cm3": 5.1e+21, "distance_to_the_next_valence_band_of_its_spin_eV": 0.16}, "structure": {"cell": {"a": 8.359}, "sites": [["Ba", "8c", 0.25, 0.25, 0.25], ["Zn", "4a", 0, 0, 0], ["Np", "4b", 0.5, 0.5, 0.5], ["O", "24e", 0.2531, 0, 0]], "relaxed_in": "r²SCAN", "starting_structure": "a calculated one from the Alexandria database"}, "ground_state": {"method": "r²SCAN", "program": "dft", "energy_above_hull_meV_per_atom": 0, "magnetic_order": "antiferromagnetic"}, "notes_on_the_results": {"notes": ["Holes: 970 mₑ in all directions. Their density-of-states mass, with all bands and valleys, is 34.8 mₑ. At the edge's own wavevector, the next band of its spin lies 0.64 eV lower. Among the states within 0.1 eV of the edge, that vertical distance falls to about 0.16 eV.", "The magnetic cell is twice as large as the crystal's primitive cell. That folds the bands, so the next band can be the same one, brought from another wavevector."], "on_the_method": {"known_error": "We have no test on magnets or on bands as narrow as its electrons' and holes', whose masses depend strongly on the functional, and whose real carriers often hop as small polarons."}}, "run_times": {"this_property": ["r²SCAN single point with band energies, 5 runs (20 atoms, 216 k-points, spin-polarised): from 46 s (bands at 30 k-points) to 2.0 min (bands at 320 k-points) on 16 vCPUs (Intel Xeon), summing to 6.7 min.", "BoltzTraP2, band interpolation and Boltzmann transport (20 atoms, 28 bands, 209 irreducible k-points): 11 s on 4 vCPUs (AMD EPYC).", "Together these used 1.8 vCPU-hours."]}}